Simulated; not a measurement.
{"formula": "ScF3", "space_group": "Pm-3m", "property": "an insulator's onset of absorption, refractive index and limiting solar efficiency", "method": {"name": "an absorption spectrum, starting from the crystal as relaxed in r²SCAN", "program": "dft", "settings": {"gap": "own", "wavelength": 589, "thickness": 500}, "run_in": "r²SCAN", "by_quantity": ["optical gap: r²SCAN with independent particles and r²SCAN's gap, where absorption reaches 1 per μm; by direct transitions alone, 0.52 eV above the indirect gap", "birefringence: r²SCAN with independent particles and r²SCAN's gap, at 589 nm; in size", "birefringence: r²SCAN with independent particles and r²SCAN's gap, at long wavelengths; in size", "electronic permittivity: r²SCAN with independent particles and r²SCAN's gap", "refractive index: r²SCAN with independent particles and r²SCAN's gap, at 589 nm", "refractive index: r²SCAN with independent particles and r²SCAN's gap, at long wavelengths"], "in_general": "Direct transitions are summed as independent particles, usually on r²SCAN's bands, and all are moved by one shift, to the chosen method's least direct gap. Excitons, local fields, phonons and spin–orbit coupling are left out. Abbe numbers are typically a quarter too high, and absorption near the edge is often only half the measured. The DFT code gives the shifted dielectric function and the gap's transitions, from few k-points, since it interpolates by k·p theory. Our own scripts work out the absorption, indices, Kane energy and a film's limiting efficiency under NREL's ASTM G173 spectrum."}, "values": {"photon_energy_at_which_absorption_reaches_1_per_μm_in_eV": "7.5 (by direct transitions alone, 0.52 eV above the indirect gap)", "height_of_the_onset_of_absorption_above_the_band_gap_in_eV": 0.52, "Kane_energy_of_the_transition_across_the_least_direct_gap_in_eV": 1.07, "spread_of_the_onset_of_absorption_between_polarisations_in_eV": 0, "absorption_coefficient_at_589_nm_in_per_μm": 0, "limiting_solar_efficiency_of_a_film_500_nm_thick_in_%": 0, "refractive_index_at_589_nm": 1.48, "refractive_index_at_589_nm_if_that_lies_below_the_direct_gap": 1.48, "long-wave_refractive_index_by_independent_particles": 1.47, "electronic_permittivity_by_independent_particles": 2.15, "birefringence_at_589_nm": 0, "birefringence_at_589_nm_if_that_lies_below_the_direct_gap": 0, "long-wave_birefringence_by_independent_particles": 0, "Abbe_number": 50.9}, "structure": {"cell": {"a": 4.03}, "sites": [["Sc", "1a", 0, 0, 0], ["F", "3d", 0.5, 0, 0]], "relaxed_in": "r²SCAN", "starting_structure": "a measured one from the Crystallography Open Database"}, "notes_on_the_results": {"notes": ["Optical spectrum by independent particles, in the DFT code with r²SCAN, without excitons, local fields, phonons or spin–orbit coupling. The least direct gap is the same as in r²SCAN, 7.50 eV. The band gap in r²SCAN is 6.98 eV, and without phonons nothing is absorbed between the two.", "The transition across r²SCAN's least direct gap, at Γ, is allowed: its Kane energy 2|p|²/m is 1.07 eV, as a mean over polarisations. Both ends of the gap are degenerate there, and the Kane energy is for one state at one end, summed over those at the other. If their numbers differ, that one state is at the end with fewer. Another strong one lies only 0.05 eV higher, and isn't counted.", "Averaged over polarisations, absorption reaches 1 per μm (10⁴ cm⁻¹) at 7.50 eV, which is 0.52 eV above the band gap of 6.98 eV, and 10 per μm at 7.52 eV. At 589 nm (2.10 eV) there is none.", "Up to 15 eV, the mean ε₂ has peaks of 3.5 at 8.3 eV, 3.8 at 10.6 eV and 0.85 at 14.5 eV.", "With the ions held, the mean permittivity is 2.15 in the static limit, for a long-wave index of 1.47. At 589 nm the refractive index is 1.48. The index rises by 0.0094 from 656 to 486 nm, for an Abbe number of 50.9.", "So wide a gap takes little sunlight: a film 500 nm thick would have a limiting efficiency of 0.0%."]}, "run_times": {"this_calculation": ["r²SCAN single point with independent-particle optics, 2 runs (4 atoms, 256 k-points): 3 s (1 k-point for the optics, 17 empty bands) and 7 s (23 empty bands) on 4 vCPUs (Intel Xeon)."]}}